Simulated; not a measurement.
{"formula": "SrSnSi3O9", "space_group": "P-6c2", "property": "second-order optical susceptibility", "method": {"name": "r²SCAN perturbation theory to third order, for the electrons at low frequency with the ions held", "program": "The DFT code, with our own scripts for the figures over directions", "known_error": "In our tests on 17 crystals with gaps over 1.5 eV in r²SCAN, a main entry was typically 15% from the one measured with infrared light and at worst 3 times it, in NaNO₂, and small entries were far rougher."}, "notes": ["The response has local fields but no excitons, and keeps r²SCAN's own gap, which is about 4.6 eV on its k-mesh, though a mesh can miss the band edges.", "d is half of χ⁽²⁾, in Voigt's notation with x along a and z along c. Symmetry, and Kleinman's at low frequency, gives the entries that aren't listed, and all change sign in the inverted crystal.", "A powder's d is Kurtz and Perry's root mean square over orientations, which ignores phase matching. The largest d is a size, without its sign.", "Miller's ratio is the powder's d over the cube of the mean linear susceptibility.", "A direction in square brackets is a lattice vector's.", "The values leave out spin–orbit coupling.", "The remaining notes are on the crystal's structure and ground state.", "The gap in r²SCAN is typically 20 to 30% too narrow, by our tests."], "structure": {"cell": {"a": 6.614, "c": 9.902}, "sites": [["Sr", "2a", 0, 0, 0], ["Sn", "2c", "1/3", "2/3", 0], ["Si", "6k", 0.4379, 0.0497, 0.25], ["O", "6k", 0.4157, 0.2852, 0.25], ["O", "12l", 0.0873, 0.3969, 0.1135]], "relaxed_in": "r²SCAN", "starting_structure": "a guess, made by putting other elements into another crystal's structure, and relaxing or resizing it with learned potentials"}, "values": {"powder_d_pm_per_V": 0.39, "largest_d_with_pump_and_harmonic_polarised_alike_pm_per_V": 0.57, "light_polarised_for_that_d": "along [1 −1 0]", "d_pm_per_V": {"d22": 0.57}, "refractive_indices_for_light_polarised": {"across c": 1.65, "along c": 1.641}, "miller_ratio_pm_per_V": 0.078}, "ground_state": {"method": "r²SCAN", "program": "dft", "energy_above_hull_meV_per_atom": 0, "magnetic_order": "none"}, "run_times": {"this_property": ["r²SCAN DFPT Raman tensors and χ⁽²⁾ with their ground state (28 atoms, 18 k-points, further k-points of its own for the field's response): 70 s on 16 vCPUs (Intel Xeon)."]}}